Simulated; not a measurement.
{"formula": "Ti5CN4", "space_group": "Immm", "property": "surface energy and work function", "of": {"face": "(0 1 1)", "termination": "half a plane of Ti, with N at 0.41 Å, Ti at 0.82 Å, N at 1.22 Å, Ti at 1.64 Å and C at 2.05 Å beneath it as cut"}, "method": {"name": "r²SCAN on a slab", "program": "dft", "known_error": "In our r²SCAN tests, work functions were 0.2 eV too low on average and up to 0.7 (37 faces of 16 crystals), and five elements' mean surface energies within 21% of measurement; compounds' are untested."}, "notes": ["The surface stress is rough: in our test on one face of a metal, it went from 0.8 to 1.9 N/m with the mesh and the thickness.", "The cut leaves half of one plane on each side, and a face that ends in a whole plane can have very different values.", "The cut breaks 51.1 Ti–Ti (3.00 to 3.01 Å), 25.6 Ti–N (2.13 Å) and 4.3 Ti–C (2.13 Å) bonds per nm², for the two new faces together.", "The slab is bare and stoichiometric. A learned potential (PET-OMat) chose its cut and starting positions, from which r²SCAN relaxed it. A reconstruction may have been missed, and no other thickness was tried."], "structure": {"cell": {"a": 3.005, "b": 4.25, "c": 15.032}, "sites": [["Ti", "2a", 0, 0, 0], ["Ti", "4i", 0, 0, 0.1999], ["Ti", "4i", 0, 0, 0.4009], ["C", "2d", 0.5, 0, 0.5], ["N", "4j", 0.5, 0, 0.1008], ["N", "4j", 0.5, 0, 0.2987]], "relaxed_in": "r²SCAN", "starting_structure": "a calculated one from the Alexandria database", "slab": {"atoms": 60, "thickness_A": 12.3, "surface_cell": {"a": 6.01, "b": 7.95, "gamma": 79.1}}}, "values": {"surface_energy_J_per_m2": 2.25, "work_function_eV": 2.38, "tensile_surface_stress_averaged_over_directions_N_per_m": 0.8, "outer_atoms_move_out_from_slab_middle_A": {"Ti": -0.1}}, "ground_state": {"method": "r²SCAN", "program": "dft", "energy_above_hull_meV_per_atom": 7, "magnetic_order": "none"}, "notes_on_the_results": {"notes": ["Another cut of this face gives 2.24 J/m², as the mean of its two sides."]}, "run_times": {"this_property": ["The learned potential PET-OMat, first guess at the structure, which DFT may not use (10 atoms): 9 s on 4 vCPUs (Intel Xeon).", "The learned potential PET-OMat, screening and relaxations of candidate slabs, 3 runs (at most 112 atoms): from 35 s (1 face) to 2.5 min (14 faces) on 16 vCPUs (AMD EPYC), summing to 3.8 min.", "r²SCAN relaxation in a fixed cell, 4 runs (cell with vacuum): from 28 s (50 atoms, 36 k-points, 6 steps) to 71 s (60 atoms, 30 k-points, 5 steps) on 16 vCPUs (AMD EPYC), summing to 3.0 min.", "r²SCAN single point, 8 runs: from 27 s (10 atoms, 2,016 k-points) to 67 s (60 atoms, 63 k-points, cell with vacuum) on 16 vCPUs (AMD EPYC), summing to 5.8 min.", "Together these used 3.4 vCPU-hours.", "These runs were for 4 cuts of its faces together."]}}